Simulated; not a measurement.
{"formula": "BaMgBiF", "space_group": "P4/nmm", "property": "effective masses", "method": {"name": "r²SCAN+rVV10 without spin–orbit coupling or phonons, as the bare bands' conductivity masses, averaged over each edge's carriers at 300 K", "program": "The DFT code and BoltzTraP2 26.3.1"}, "notes": ["A carrier's mass is the harmonic mean over directions.", "The distance to the next band is the least at one k-point, among the states within 0.1 eV of the edge.", "Spin–orbit coupling on its heavy atoms can change the masses markedly.", "Spin–orbit coupling splits a degenerate valence top, and can make the holes' density-of-states mass lighter.", "Values are capped at 50 mₑ. A heavier mass is only rough, and the interpolation's noise can make it far too light.", "The remaining notes are on the crystal's structure and ground state.", "Without spin–orbit coupling, the gap in r²SCAN+rVV10 of a compound of Pb, Bi or Po can be far wider than the real one, as it is in PbTe and Bi₂Te₃.", "With spin–orbit coupling a gap in r²SCAN+rVV10 is usually too narrow, so it needn't be nearer the real one than the gap without."], "caution": "Some of these results are doubtful; see the notes after them.", "structure": {"origin_choice": 2, "cell": {"a": 4.656, "c": 9.748}, "sites": [["Ba", "2c", 0.25, 0.25, 0.3655], ["Mg", "2a", 0.75, 0.25, 0], ["Bi", "2c", 0.25, 0.25, 0.8156], ["F", "2b", 0.75, 0.25, 0.5]], "relaxed_in": "r²SCAN+rVV10", "starting_structure": "a calculated one, made by putting other elements into a structure from the Materials Project or the Crystallography Open Database and relaxing it with the learned potential PET-OMat"}, "values": {"electron_mass_mₑ": 0.36, "electron_masses_by_direction_mₑ": {"in the ab plane": 0.27, "along c": 1.1}, "electron_density_of_states_mass_mₑ": 0.43, "effective_density_of_conduction_states_at_300_K_per_cm3": 7.1e+18, "conduction_bottom_at": "Γ", "distance_to_the_next_conduction_band_eV": 0.59, "hole_mass_mₑ": 0.54, "hole_masses_by_direction_mₑ": {"in the ab plane": 0.36, "along c": "over 50"}, "hole_density_of_states_mass_mₑ": 3.7, "effective_density_of_valence_states_at_300_K_per_cm3": 1.8e+20, "valence_top_at": "Γ", "distance_to_the_next_valence_band_eV": 0.0}, "ground_state": {"method": "r²SCAN+rVV10", "program": "dft", "energy_above_hull_meV_per_atom": 0, "magnetic_order": "none"}, "notes_on_the_results": {"notes": ["Holes, whose edge lies at Γ: 0.36 mₑ in the ab plane and over 87 along c, with a harmonic mean of 0.54. Their density-of-states mass, with all bands and valleys, is 3.72 mₑ. Two bands meet at the edge."], "on_the_method": {"known_error": "Spin–orbit coupling takes much of this crystal's gap, so these masses can be far off, which our tests don't cover."}}, "run_times": {"this_property": ["r²SCAN+rVV10 single point with band energies, 2 runs (8 atoms, 75 k-points): 13 s (bands at 1 k-point) and 16 s (bands at 40 k-points) on 4 vCPUs (AMD EPYC).", "r²SCAN+rVV10 single point with band energies, 5 runs (8 atoms, 75 k-points): from 8 s (bands at 249 k-points) to 10 s (bands at 320 k-points) on 16 vCPUs (AMD EPYC), summing to 46 s.", "BoltzTraP2, band interpolation and Boltzmann transport (8 atoms, 4 bands, 644 irreducible k-points): 15 s on 4 vCPUs (Intel Xeon).", "Together these used 15 vCPU-minutes."]}}